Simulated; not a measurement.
{"formula": "Ba2ZnF6", "space_group": "P2_1/c", "property": "band gap", "method": {"name": "HSE06, without phonons or spin–orbit coupling, but for the values that name the coupling", "program": "dft"}, "caution": "The crystal's structure or ground state is in some doubt; see the notes after the results.", "structure": {"cell": {"a": 5.506, "b": 6.912, "c": 9.423, "beta": 121.16}, "sites": [["Ba", "4e", 0.2837, 0.0974, 0.7356], ["Zn", "2a", 0, 0, 0], ["F", "4e", 0.1484, 0.0366, 0.2415], ["F", "4e", 0.1956, 0.7296, 0.057], ["F", "4e", 0.3483, 0.1436, 0.0388]], "relaxed_in": "r²SCAN", "starting_structure": "a calculated one from the Alexandria database"}, "values": {"band_gap_eV": 7.79, "gap_type": "direct", "valence_top_at": "Γ", "conduction_bottom_at": "Γ", "least_direct_gap_eV": 7.79, "band_gap_with_spin_orbit_eV": 7.79}, "ground_state": {"method": "r²SCAN", "program": "dft", "energy_above_hull_meV_per_atom": 41, "band_gap_eV": 6.16, "magnetic_order": "none"}, "notes_on_the_results": {"notes": ["Spin–orbit coupling doesn't change the gap in r²SCAN on this structure, and so is taken not to change HSE06's.", "The remaining notes are on the crystal's structure and ground state.", "The crystal lies 41 meV per atom above another structure of this formula, one built by analogy with a form of Ba₂CuF₆, in space group Cmce.", "Another structure of this formula, one from the Materials Project in space group I4/mmm, lies 36 meV per atom below the crystal."], "on_the_method": {"known_error": "In our tests on 19 halides to which it gave over 6 eV, HSE06 was 2 eV narrower than the measured gap on average."}}, "run_times": {"this_property": ["HSE06 single point with band energies (18 atoms, 24 k-points, bands at 4 k-points): 10 s on 16 vCPUs (AMD EPYC).", "r²SCAN+SOC single point with band energies (18 atoms, 36 k-points, with a search for the band edges over many further k-points): 36 s on 16 vCPUs (Intel Xeon).", "Together these used 12 vCPU-minutes.", "Of these, the runs added for a study of the band edges with spin–orbit coupling (methods run: r²SCAN+SOC) used 9.6 vCPU-minutes.", "A calculation may also rest on runs that weren't added for it."]}}